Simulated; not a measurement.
{"formula": "K2LiAlH6", "space_group": "R-3m", "property": "Raman spectrum", "method": {"name": "harmonic modes at Γ, from force constants, Born charges and Raman tensors by perturbation theory in r²SCAN, with Placzek's formula for a powder's areas at 532 nm and 300 K, off resonance", "program": "The DFT code, with our own scripts for the modes, their symmetries and their areas", "known_error": "In our tests on 40 insulators, half of 110 measured Raman lines were met within 1.4%, and nine in ten within 7%; the line of largest area was the one that is measured strongest in 8 of 10 crystals (whose spectra we took from memory), and no efficiency was set against a measured one."}, "notes": ["Strongest means of largest area. Widths aren't calculated, and a narrow line may stand taller.", "Only a few kinds of bond are examined in naming a mode's motion, so it may also stretch others.", "The remaining notes are on the crystal's structure and ground state.", "The gap in r²SCAN is typically 20 to 30% too narrow, by our tests."], "structure": {"cell": {"a": 5.564, "c": 27.142}, "sites": [["K", "6c", 0, 0, 0.127], ["K", "6c", 0, 0, 0.2863], ["Li", "6c", 0, 0, 0.4075], ["Al", "3a", 0, 0, 0], ["Al", "3b", 0, 0, 0.5], ["H", "18h", 0.1445, 0.8555, 0.4608], ["H", "18h", 0.1512, 0.8488, 0.0372]], "relaxed_in": "r²SCAN", "starting_structure": "a calculated one from the Materials Project"}, "values": {"lines_allowed_by_symmetry": 16, "strongest_line_cm-1": 1541, "strongest_line_percent_of_area": 38, "strongest_line_efficiency_1e-9_per_cm_per_sr": 150, "total_efficiency_1e-9_per_cm_per_sr": 400, "lines": [{"frequency_cm-1": 114, "symmetry": "Eg", "area_percent_of_strongest": 6, "kinetic_energy_and_motion": "K 93%"}, {"frequency_cm-1": 115, "symmetry": "A1g", "area_percent_of_strongest": 1, "kinetic_energy_and_motion": "K 99%"}, {"frequency_cm-1": 133, "symmetry": "A1g", "area_percent_of_strongest": "<1", "kinetic_energy_and_motion": "K 100%"}, {"frequency_cm-1": 143, "symmetry": "Eg", "area_percent_of_strongest": 2, "kinetic_energy_and_motion": "K 100%"}, {"frequency_cm-1": 271, "symmetry": "Eg", "area_percent_of_strongest": "<1", "kinetic_energy_and_motion": "Li 87%"}, {"frequency_cm-1": 413, "symmetry": "A1g", "area_percent_of_strongest": 3, "kinetic_energy_and_motion": "Li 98%"}, {"frequency_cm-1": 447, "symmetry": "Eg", "area_percent_of_strongest": "<1", "kinetic_energy_and_motion": "H 93%; turns AlH₆ groups"}, {"frequency_cm-1": 528, "symmetry": "Eg", "area_percent_of_strongest": 6, "kinetic_energy_and_motion": "H 99%; turns AlH₆ groups"}, {"frequency_cm-1": 947, "symmetry": "Eg", "area_percent_of_strongest": 5, "kinetic_energy_and_motion": "H 100%; bends AlH₆ groups"}, {"frequency_cm-1": 949, "symmetry": "A1g", "area_percent_of_strongest": 6, "kinetic_energy_and_motion": "H 100%; bends AlH₆ groups"}, {"frequency_cm-1": 965, "symmetry": "Eg", "area_percent_of_strongest": 12, "kinetic_energy_and_motion": "H 100%; bends AlH₆ groups"}, {"frequency_cm-1": 1052, "symmetry": "A1g", "area_percent_of_strongest": 4, "kinetic_energy_and_motion": "H 100%; bends AlH₆ groups"}, {"frequency_cm-1": 1148, "symmetry": "Eg", "area_percent_of_strongest": 33, "kinetic_energy_and_motion": "H 100%; stretches Al–H antisymmetrically"}, {"frequency_cm-1": 1233, "symmetry": "Eg", "area_percent_of_strongest": 49, "kinetic_energy_and_motion": "H 100%; stretches Al–H antisymmetrically"}, {"frequency_cm-1": 1541, "symmetry": "A1g", "area_percent_of_strongest": 100, "kinetic_energy_and_motion": "H 100%; stretches Al–H symmetrically"}, {"frequency_cm-1": 1545, "symmetry": "A1g", "area_percent_of_strongest": 34, "kinetic_energy_and_motion": "H 100%; stretches Al–H symmetrically"}], "optical_modes_by_where_symmetry_allows_them": {"Raman": "7A1g + 9Eg", "infrared": "8A2u + 10Eu", "neither Raman nor infrared": "2A1u + 2A2g"}, "mean_electronic_permittivity": 3.14}, "ground_state": {"method": "r²SCAN", "program": "dft", "energy_above_hull_meV_per_atom": 0, "magnetic_order": "none"}, "notes_on_the_results": {"notes": ["In the vibration at 1541 cm⁻¹, with the largest move of an atom taken as 0.1 Å, the first-order changes of length include +0.02 to +0.10 Å for Al–H (1.75 to 1.77 Å long, and changing most at 1.75).", "For the three strongest lines, the sites with at least 15% of the kinetic energy are: H1 (95%) in the A1g line at 1541 cm⁻¹; H1 (87%) in the Eg line at 1233 cm⁻¹; H2 (95%) in the A1g line at 1545 cm⁻¹. An element's sites are numbered in the structure's order.", "A separate calculation of its harmonic spectrum, by frozen waves, found no imaginary mode at its own wavevectors."]}, "run_times": {"this_property": ["r²SCAN DFPT Γ-point phonons, permittivity and Born charges with their ground state (20 atoms, 32 k-points, further k-points of its own for the field's response): 18 s on 16 vCPUs (AMD EPYC).", "r²SCAN DFPT Raman tensors and χ⁽²⁾ with their ground state (20 atoms, 3×3×3 k-mesh, 5×5×5 k-mesh for the density and further k-points of its own for the field's response): 36 s on 16 vCPUs (Intel Xeon).", "Together these used 14 vCPU-minutes."]}}